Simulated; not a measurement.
{"formula": "TlCdO(AsO4)", "space_group": "C2/c", "property": "effective masses", "method": {"name": "r²SCAN without spin–orbit coupling or phonons, as the bare bands' conductivity masses, averaged over each edge's carriers at 300 K", "program": "The DFT code and BoltzTraP2 26.3.1"}, "notes": ["A carrier's mass is the harmonic mean over directions.", "The distance to the next band is the least at one k-point, among the states within 0.1 eV of the edge.", "Coordinates of k are in the reciprocal axes of the conventional cell.", "The remaining notes are on the crystal's structure and ground state.", "The gap of an oxide of Zn, Cd, In or tetravalent Sn in r²SCAN is often half the real one."], "caution": "Some of these results are doubtful; see the notes after them.", "structure": {"cell": {"a": 7.224, "b": 9.203, "c": 7.273, "beta": 112.38}, "sites": [["Tl", "4a", 0, 0, 0], ["Cd", "4e", 0, 0.3343, 0.25], ["As", "4e", 0, 0.6632, 0.25], ["O", "4e", 0, 0.1041, 0.25], ["O", "8f", 0.1175, 0.2324, 0.636], ["O", "8f", 0.156, 0.4551, 0.9185]], "relaxed_in": "r²SCAN", "starting_structure": "a calculated one from the Alexandria database"}, "values": {"electron_mass_mₑ": 0.27, "electron_masses_by_direction_mₑ": {"at 2° from c": 0.25, "along b": 0.26, "at 2° from the normal to the bc plane": 0.3}, "electron_density_of_states_mass_mₑ": 0.26, "effective_density_of_conduction_states_at_300_K_per_cm3": 3.3e+18, "conduction_bottom_at": "Γ", "distance_to_the_next_conduction_band_eV": 3.71, "hole_mass_mₑ": 1.9, "hole_masses_by_direction_mₑ": {"at 6° from [101]": 1.5, "along b": 1.5, "at 6° from [10−1]": 4.1}, "hole_density_of_states_mass_mₑ": 2.0, "effective_density_of_valence_states_at_300_K_per_cm3": 7.3e+19, "valence_top_at": "zone-boundary point k = (0, 1, 0)", "distance_to_the_next_valence_band_eV": 0.27}, "ground_state": {"method": "r²SCAN", "program": "dft", "energy_above_hull_meV_per_atom": 32, "magnetic_order": "none"}, "notes_on_the_results": {"notes": ["The gap of these bands, 1.27 eV, is well under HSE06's with spin–orbit coupling, 2.24, so a light band's mass is probably too light."], "on_the_method": {"known_error": "These bands' gap is far from HSE06's, which our tests don't cover, and a light band's mass can then be off by a factor of two or more."}}, "run_times": {"this_property": ["r²SCAN single point with band energies, 5 runs (16 atoms, 45 k-points): from 7 s (bands at 72 k-points) to 35 s (bands at 320 k-points) on 16 vCPUs, summing to 2.0 min.", "r²SCAN single point with band energies (16 atoms, 45 k-points, bands at 40 k-points): 10 s on 4 vCPUs (AMD EPYC).", "BoltzTraP2, band interpolation and Boltzmann transport (16 atoms, 4 bands, 589 irreducible k-points): 26 s on 4 vCPUs (Intel Xeon).", "Together these used 34 vCPU-minutes."]}}